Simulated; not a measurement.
{"formula": "Ti2NbFe", "space_group": "P4/mmm", "property": "plasma frequency and Fermi velocity", "method": {"name": "r²SCAN", "program": "The DFT code and BoltzTraP2 26.3.1", "known_error": "In our tests on 28 metals, its plasma frequencies missed the measured ones by 13% in the median and were mostly too high, most of all in the magnets Fe and FeSn, at 1.7 and 2.6 times the measured."}, "notes": ["BoltzTraP2 interpolated the bands from 720 irreducible k-points. The sums over the Fermi surface are at 300 K, without spin–orbit coupling. The plasma frequency is Drude's, unscreened. All electrons are taken to have one mean free path λ, which isn't calculated. Correlations that make electrons heavier are left out.", "These are the figures of the magnetic order that is given, and can change much with that order.", "The remaining notes are on the crystal's structure and ground state.", "r²SCAN puts the magnetic metals Cr, Fe and Co too low in energy beside many of their compounds, so one that has been made can seem unstable, most of all where that element is among its competing phases.", "r²SCAN can give a metal moments that are too large, or that the real one lacks, and can choose the wrong order."], "structure": {"cell": {"a": 2.996, "c": 6.853}, "sites": [["Ti", "2g", 0, 0, 0.2894], ["Nb", "1c", 0.5, 0.5, 0], ["Fe", "1d", 0.5, 0.5, 0.5]], "relaxed_in": "r²SCAN", "starting_structure": "a calculated one from the Alexandria database"}, "values": {"plasma_frequency_eV": 4.61, "rms_fermi_velocity_1e5_m_per_s": 4.21, "resistivity_times_mean_free_path_1e-16_ohm_m2": 10.2, "lowest_plasma_frequency_eV": 3.56, "highest_plasma_frequency_eV": 5.05, "resistivity_times_mean_free_path_along_best_axis_1e-16_ohm_m2": 8.79, "resistivity_times_mean_free_path_along_worst_axis_1e-16_ohm_m2": 15.1, "spin_polarisation_of_current_percent": 5}, "ground_state": {"method": "r²SCAN", "program": "dft", "energy_above_hull_meV_per_atom": 48, "magnetic_order": "ferrimagnetic"}, "notes_on_the_results": {"notes": ["The plasma frequency is 5.05 eV in the ab plane and 3.56 along c, with a root mean square of 4.61.", "The resistivity times λ is 8.79 × 10⁻¹⁶ Ω m² in the ab plane and 15.1 along c, with a harmonic mean of 10.2.", "The mean plasma frequency is 3.35 eV for the majority spin and 3.17 eV for the minority spin, which add in squares. In these sums the two spins have 0.40 and 0.30 states per eV and atom, with root-mean-square velocities of 4.04 and 4.44 × 10⁵ m/s. With one relaxation time, the current's spin polarisation is 5%, in favour of the majority spin."]}, "run_times": {"this_property": ["r²SCAN single point with band energies, 5 runs (4 atoms, 3,456 k-points, spin-polarised): from 13 s (bands at 126 k-points) to 17 s (bands at 720 k-points) on 16 vCPUs (AMD EPYC), summing to 73 s.", "BoltzTraP2, band interpolation and Boltzmann transport, 3 runs (4 atoms, 11 bands): from 6 s (126 irreducible k-points) to 10 s (720 irreducible k-points) on 4 vCPUs (AMD EPYC), summing to 23 s.", "Together these used 21 vCPU-minutes."]}}